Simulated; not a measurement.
{"formula": "Ge11Si18P3", "space_group": "P1", "property": "relaxed structure and formation energy", "method": {"name": "r²SCAN", "program": "dft", "known_error": "On alloys and other crystals with few anions or none in our tests, it missed measured formation enthalpies by 0.05 eV per atom and volumes by 1.5% on average. Its competing phases and elements may have used any of our builds. Put on one zero, their energies agreed within 0.13 meV per atom in nine of ten, but about one magnetic run in fifty ended in another state."}, "notes": ["A learned potential took the relaxation's first steps, and DFT finished it. No distortion of lower symmetry was looked for, except any that an order of spins or orbitals brings, so the crystal may be unstable against one.", "The hull is built from a list of measured and predicted phases of these elements, in the same method. Most of those were relaxed by a learned potential and then loosely by DFT, which in a few left the potential's cell as it was.", "The states at the Fermi level are averaged over about 0.1 eV.", "A label such as Ge1 counts that element's sites, in the structure's order.", "Our list of phases has no other structure of this formula, so none was compared."], "structure": {"cell": {"a": 6.743, "b": 10.241, "c": 10.439, "alpha": 99.1, "beta": 104.16, "gamma": 101.66}, "sites": [["Ge", "1a", 0, 0, 0], ["Ge", "1a", 0.002, 0.3704, 0.1266], ["Ge", "1a", 0.0037, 0.7456, 0.2525], ["Ge", "1a", 0.3713, 0.303, 0.8077], ["Ge", "1a", 0.3835, 0.065, 0.0673], ["Ge", "1a", 0.3899, 0.8179, 0.3103], ["Ge", "1a", 0.5019, 0.4972, 0.0066], ["Ge", "1a", 0.8526, 0.8049, 0.8117], ["Ge", "1a", 0.878, 0.9379, 0.1883], ["Ge", "1a", 0.8824, 0.6824, 0.444], ["Ge", "1a", 0.8922, 0.064, 0.5569], ["Si", "1a", 0.0011, 0.4898, 0.5037], ["Si", "1a", 0.0248, 0.1257, 0.3765], ["Si", "1a", 0.364, 0.6801, 0.9367], ["Si", "1a", 0.3719, 0.5583, 0.5628], ["Si", "1a", 0.3843, 0.4375, 0.1947], ["Si", "1a", 0.3974, 0.1848, 0.4332], ["Si", "1a", 0.4749, 0.7415, 0.755], ["Si", "1a", 0.4928, 0.1117, 0.875], ["Si", "1a", 0.5025, 0.8691, 0.1196], ["Si", "1a", 0.5043, 0.3707, 0.623], ["Si", "1a", 0.5163, 0.2543, 0.2576], ["Si", "1a", 0.8672, 0.1822, 0.9298], ["Si", "1a", 0.8763, 0.4346, 0.6881], ["Si", "1a", 0.8788, 0.5592, 0.0611], ["Si", "1a", 0.8864, 0.3081, 0.3154], ["Si", "1a", 0.9928, 0.2477, 0.7508], ["Si", "1a", 0.9923, 0.6189, 0.8763], ["Si", "1a", 0.9924, 0.8707, 0.6369], ["P", "1a", 0.3454, 0.9201, 0.7095], ["P", "1a", 0.5, 0.6221, 0.3826], ["P", "1a", 0.5239, 0.0069, 0.4921]], "relaxed_in": "r²SCAN", "before_relaxation": {"source": "a calculated one from the Open Quantum Materials Database", "space_group": "P1", "cell": {"a": 6.772, "b": 10.323, "c": 10.52, "alpha": 99.11, "beta": 103.86, "gamma": 101.75}, "sites": [["Ge", "1a", 0, 0, 0], ["Ge", "1a", 0.0014, 0.3701, 0.1282], ["Ge", "1a", 0.0008, 0.7432, 0.2504], ["Ge", "1a", 0.371, 0.3016, 0.8075], ["Ge", "1a", 0.3849, 0.065, 0.0686], ["Ge", "1a", 0.3884, 0.8158, 0.3089], ["Ge", "1a", 0.5025, 0.4969, 0.0063], ["Ge", "1a", 0.858, 0.8039, 0.8112], ["Ge", "1a", 0.8769, 0.9378, 0.1893], ["Ge", "1a", 0.8835, 0.681, 0.4447], ["Ge", "1a", 0.887, 0.0632, 0.5581], ["Si", "1a", 0.0024, 0.4884, 0.5047], ["Si", "1a", 0.0203, 0.1258, 0.3776], ["Si", "1a", 0.3668, 0.68, 0.935], ["Si", "1a", 0.3734, 0.5576, 0.5629], ["Si", "1a", 0.3847, 0.437, 0.1955], ["Si", "1a", 0.393, 0.1849, 0.4334], ["Si", "1a", 0.4785, 0.7412, 0.7538], ["Si", "1a", 0.4951, 0.1115, 0.8763], ["Si", "1a", 0.5011, 0.8676, 0.1179], ["Si", "1a", 0.5053, 0.3704, 0.6227], ["Si", "1a", 0.5141, 0.2541, 0.2587], ["Si", "1a", 0.8681, 0.1828, 0.9309], ["Si", "1a", 0.8773, 0.4336, 0.6884], ["Si", "1a", 0.88, 0.5579, 0.0594], ["Si", "1a", 0.8836, 0.3077, 0.3169], ["Si", "1a", 0.9918, 0.2473, 0.7517], ["Si", "1a", 0.996, 0.6173, 0.8757], ["Si", "1a", 0.9985, 0.8714, 0.6367], ["P", "1a", 0.3533, 0.9215, 0.7097], ["P", "1a", 0.4993, 0.6202, 0.3826], ["P", "1a", 0.5152, 0.0053, 0.4921]]}}, "values": {"formation_energy_eV_per_atom": 0.05, "energy_above_hull_meV_per_atom": 85, "cohesive_energy_eV_per_atom": 4.23, "band_gap_eV": 0.0, "states_at_fermi_level_per_eV_per_atom": 0.21, "unenhanced_sommerfeld_coefficient_mJ_per_K2_per_mol_of_atoms": 0.49, "density_g_per_cm3": 3.47, "volume_Å3_per_atom": 20.87, "magnetic_order": "none", "dimensions_of_bonding": 3, "is_polar": true, "nearest_neighbours_Å": {"Si–P": 2.24, "Ge–P": 2.33, "Si–Si": 2.33, "Ge–Si": 2.37}, "neighbours": {"Ge1 and Ge3": "1 Si at 2.37 to 2.38 Å and 3 Ge at 2.42 to 2.46 Å", "Ge2": "4 Si (1 at 2.38, 2 at 2.42 and 1 at 2.43 Å) [tetrahedron]", "Ge4 and Ge7": "3 Si at 2.39 to 2.45 Å and 1 Ge at 2.48 Å", "Ge5 and Ge8": "3 Si at 2.38 to 2.41 Å and 1 Ge at 2.42 to 2.43 Å", "Ge6": "2 P at 2.34 and 2.44 Å, 1 Si at 2.39 Å and 1 Ge at 2.45 Å", "Ge9": "2 Si at 2.37 and 2.38 Å and 2 Ge at 2.42 and 2.43 Å", "Ge10": "2 Si at 2.39 and 2.41 Å, 1 P at 2.42 Å and 1 Ge at 2.46 Å", "Ge11": "1 P at 2.33 Å and 3 Si (2 at 2.39 and 1 at 2.42 Å) [GePSi₃ tetrahedron, angles 105 to 115°]", "Si1, Si3, Si11, Si15 and Si17": "3 Si at 2.33 to 2.38 Å and 1 Ge at 2.39 to 2.42 Å", "Si2, Si12 and Si16": "2 Si at 2.34 to 2.38 Å and 2 Ge at 2.37 to 2.43 Å", "Si4 and Si6": "3 Si at 2.33 to 2.38 Å and 1 P at 2.27 to 2.38 Å", "Si5 and Si8": "1 P at 2.26 to 2.35 Å, 1 Si at 2.35 to 2.38 Å and 2 Ge at 2.38 to 2.42 Å", "Si7": "1 P at 2.25 Å, 2 Si at 2.33 and 2.37 Å and 1 Ge at 2.39 Å", "Si9 and Si14": "1 Si at 2.34 to 2.36 Å and 3 Ge at 2.38 to 2.40 Å", "Si10": "3 Si (1 at 2.35, 1 at 2.37 and 1 at 2.38 Å) and 1 Ge at 2.45 Å", "Si13": "4 Si (1 at 2.34, 2 at 2.35 and 1 at 2.38 Å) [tetrahedron]", "Si18": "1 P at 2.24 Å and 3 Ge (1 at 2.38, 1 at 2.41 and 1 at 2.42 Å) [SiPGe₃ tetrahedron, angles 107 to 116°]", "P1": "3 Si (1 at 2.24, 1 at 2.25 and 1 at 2.26 Å)", "P2": "2 Si at 2.35 and 2.38 Å and 2 Ge at 2.42 and 2.44 Å [PSi₂Ge₂ tetrahedron, angles 106 to 114°]", "P3": "1 Si at 2.27 Å and 2 Ge at 2.33 and 2.34 Å"}, "lowest_mixture_of_other_formulas": [{"formula": "Si", "share_of_atoms": 0.469}, {"formula": "Ge", "share_of_atoms": 0.344}, {"formula": "SiP", "space_group": "Cmc2_1", "share_of_atoms": 0.188, "formation_energy_eV_per_atom": -0.182, "structure_is_from": "the Materials Project"}], "energy_above_that_mixture_meV_per_atom": 85}, "notes_on_the_results": {"notes": ["The formation energy is relative to diamond Ge, diamond Si and black P (measured enthalpies usually start from red P or else from white P, which lies higher).", "No moments survive from a start with parallel spins."]}, "run_times": {"relaxation_and_ground_state": ["The learned potential PET-MAD, first guess at the structure, which DFT may not use (32 atoms): 16 s on 4 vCPUs (AMD EPYC).", "r²SCAN single point, 4 runs (32 atoms): from 22 s (18 k-points, spin-polarised) to 61 s (140 k-points) on 16 vCPUs (AMD EPYC), summing to 2.4 min.", "r²SCAN relaxation (32 atoms, 72 k-points, 6 steps): 45 s on 16 vCPUs (AMD EPYC).", "r²SCAN single point with band energies (32 atoms, 84 k-points, bands at 229 k-points): 2.2 min on 16 vCPUs (AMD EPYC).", "Together these used 86 vCPU-minutes."]}}